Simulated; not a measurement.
{"formula": "KTiS2", "space_group": "R3m", "property": "relaxed structure and formation energy", "method": {"name": "r²SCAN", "program": "dft", "known_error": "On compounds other than oxides and halides in our tests, it missed measured formation enthalpies by 0.06 eV per atom and volumes by 1.6% on average. Its competing phases and elements may have used any of our builds. Put on one zero, their energies agreed within 0.13 meV per atom in nine of ten, but about one magnetic run in fifty ended in another state."}, "notes": ["A learned potential took the relaxation's first steps, and DFT finished it. No distortion of lower symmetry was looked for, except any that an order of spins or orbitals brings, so the crystal may be unstable against one.", "The hull is built from a list of measured and predicted phases of these elements, in the same method. Most of those were relaxed by a learned potential and then loosely by DFT, which in a few left the potential's cell as it was.", "In our tests the cohesive energies of 22 transition metals missed by 0.4 eV per atom on average, and a compound carries its elements' errors in proportion.", "The states at the Fermi level are averaged over about 0.1 eV.", "A label such as S1 counts that element's sites, in the structure's order.", "The formation energy is relative to bcc K, ω-Ti (lower in r²SCAN than its usual form) and orthorhombic S₈.", "A real form can lie above another if it is made at high pressure or temperature. DFT can also misrank two forms, as r²SCAN puts rutile above anatase, and hcp Co above bcc.", "Without a U, r²SCAN can turn an insulating sulfide or selenide with moments into a metal, as r²SCAN did GaV₄S₈ in our tests, though most such metals had no gap in HSE06 either.", "r²SCAN can give a metal moments that are too large, or that the real one lacks, and can choose the wrong order."], "caution": "Some of these results are doubtful; see the notes after them.", "structure": {"cell": {"a": 3.639, "c": 22.005}, "sites": [["K", "3a", 0, 0, 0], ["Ti", "3a", 0, 0, 0.1689], ["S", "3a", 0, 0, 0.5646], ["S", "3a", 0, 0, 0.7725]], "relaxed_in": "r²SCAN", "before_relaxation": {"source": "a calculated one from the Materials Project", "space_group": "R3m", "cell": {"a": 3.65, "c": 22.115}, "sites": [["K", "3a", 0, 0, 0], ["Ti", "3a", 0, 0, 0.1685], ["S", "3a", 0, 0, 0.5639], ["S", "3a", 0, 0, 0.7723]]}}, "values": {"formation_energy_eV_per_atom": -1.578, "energy_above_hull_meV_per_atom": 48, "cohesive_energy_eV_per_atom": 4.44, "band_gap_eV": 0.0, "states_at_fermi_level_per_eV_per_atom": 0.29, "unenhanced_sommerfeld_coefficient_mJ_per_K2_per_mol_of_atoms": 0.68, "density_g_per_cm3": 2.98, "volume_Å3_per_atom": 21.03, "magnetic_order": "ferromagnetic", "kind_of_order_is_decided_in_this_method": false, "net_moment_μB_per_formula_unit": 1.0, "dimensions_of_bonding": 3, "is_polar": true, "nearest_neighbours_Å": {"Ti–S": 2.51, "K–S": 3.08}, "neighbours": {"K": "6 S (3 at 3.08 and 3 at 3.14 Å) [distorted KS₆ trigonal prism]", "Ti": "6 S (3 at 2.51 and 3 at 2.52 Å) [TiS₆ octahedron]", "S1": "3 Ti at 2.51 Å and 3 K at 3.08 Å", "S2": "3 Ti at 2.52 Å and 3 K at 3.14 Å"}, "shortest_distances_of_other_pairs_Å": {"K–K": 3.64, "Ti–Ti": 3.64, "K–Ti": 3.72}, "lowest_mixture_of_other_formulas": [{"formula": "K5Ti2S6", "space_group": "C2/c", "share_of_atoms": 0.591, "formation_energy_eV_per_atom": -1.588, "structure_is_from": "Alexandria"}, {"formula": "KTi12S16", "space_group": "P-1", "share_of_atoms": 0.33, "formation_energy_eV_per_atom": -1.688, "structure_is_by_analogy": true}, {"formula": "KTi2S4", "space_group": "Pmmn", "share_of_atoms": 0.08, "formation_energy_eV_per_atom": -1.649, "structure_is_by_analogy": true}], "energy_above_that_mixture_meV_per_atom": 48}, "notes_on_the_results": {"notes": ["Through its 6 S, Ti shares edges with 6 Ti. That count leaves out K.", "Another structure of this formula, one from the Materials Project in space group R-3m, lies 14 meV per atom below the crystal. That structure has a formation energy of −1.591 eV per atom and 21.0 Å³ per atom, and is listed with 4 atoms in its primitive cell. On its own mesh of k-points, that structure's gap is zero in r²SCAN (a full calculation may find another magnetic order, and a gap that differs by about 1 eV). The Materials Project or the COD lists a sample in that space group.", "The relaxed crystal is itself among the listed phases, one from the Materials Project, and the Materials Project or the COD lists a sample in its space group.", "The magnetic order is undecided, since the lowest states are too close to rank with confidence.", "The Ti ions lie on a symmetry axis and, by a rough count from the net moment, may have their d level partly filled, and no run started from a Jahn–Teller distortion that alternates from ion to ion. So r²SCAN could have missed a gap that needs such a distortion, or an order of the orbitals or charges.", "It has no gap, as the valence and conduction bands overlap, by at least 0.66 eV."]}, "run_times": {"relaxation_and_ground_state": ["r²SCAN single point, 7 runs: from 6 s (4 atoms, 578 k-points, light settings) to 18 s (4 atoms, 1,600 k-points, spin-polarised, light settings) on 4 vCPUs (AMD EPYC), summing to 77 s.", "r²SCAN single point, 6 runs (spin-polarised): from 11 s (8 atoms, 392 k-points, light settings) to 69 s (16 atoms, 784 k-points) on 16 vCPUs (AMD EPYC), summing to 2.8 min.", "r²SCAN relaxation (4 atoms, 512 k-points, spin-polarised, 5 steps): 21 s on 4 vCPUs (AMD EPYC).", "r²SCAN relaxation, 4 runs (spin-polarised): from 21 s (4 atoms, 3,136 k-points, 4 steps) to 3.0 min (16 atoms, 784 k-points, 9 steps) on 16 vCPUs (AMD EPYC), summing to 4.2 min.", "r²SCAN single point with band energies, 4 runs (4 atoms, 3,136 k-points, spin-polarised): from 17 s (bands at 8 k-points) to 26 s (bands at 1,031 k-points) on 16 vCPUs (AMD EPYC), summing to 84 s.", "Together these used 2.4 vCPU-hours."]}}